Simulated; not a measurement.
{"material": "amorphous SiO₂/largely crystalline HfO₂ with an oxide layer of 50% Ac and 50% P", "family": "dipole layers between amorphous silica and largely crystalline hafnia", "design": {"dopant": "P", "codopant": "Ac", "share": 50}, "added_cations_1e14_per_cm2": {"Ac": 3.63, "P": 3.63}, "method": "Learned potentials made this structure. NEP89 quenched the two films, and PET-MAD relaxed them, and then, with every mass set to 25 u, melted the middle of the stack at 5000 K, held it at 3200 K for 4.5 ps, cooled it to 1400 K in 9 ps and then to 100 K, and relaxed it. r²SCAN at 500 eV (PAW, Γ point, dipole correction) then relaxed it for up to 12 steps, towards 0.12 eV/Å. Atoms tagged 0 stayed where the potentials put them, and those tagged 2 moved as one body. The undoped stacks' and crystalline oxides' values were calculated beforehand in the DFT code, with the same PAW files. A threshold shift is the vacuum step of a blank, which is the same stack with a layer of HfO₂, less this stack's. In trials with P alone, no chain of bonds joined the silica to the hafnia in 3 of 16 cells. The shift of such a cell is that of two separate faces with the oxide between them, and not of a bonded gate stack.", "check_against_measurements": "This method missed its check: for six elements, differences between mean shifts were 0.32 V off, where 0.25 was allowed and predicting no change gives 0.44. That supports a large change's direction, and not its size. The other quantities are unchecked. No measured shift was compared for Ac. No measured shift was compared for P.", "limits": "There is no silicon channel, gate metal or fixed charge, and the layer was put at the interface by hand. The potentials have no explicit long-range electrostatics. PET-MAD's energies favour large dipoles more than r²SCAN's do, so it probably exaggerates differences between layers. The slab's free faces can set its gap. The melt's height is fixed by an assumed volume for each oxide, which the added thickness mostly repeats.", "note": "This is one small glass. Its step scatters from glass to glass by 0.6 to 1.2 V, depending on the layer, so only the mean of many is a prediction. A state's shares are as the DFT code divides it among the atoms, and another division would give other shares.", "zero_of_the_shifts": "The blank only adds HfO₂ to HfO₂, which should shift nothing, yet its vacuum step lies 0.26 ± 0.05 V from that of the stack with no layer, for an unknown cause. So the zero of these shifts is unsure by about that much, and those from the blank were mostly more negative than the measured ones.", "threshold_shift_of_all_cells_V": {"mean": -0.328, "standard_error": 0.091, "cells": 127, "mean_from_the_stack_with_no_layer": -0.067}, "r2SCAN": {"vacuum_step_hafnia_less_silica_eV": -0.605, "slab_gap_eV": 4.081, "highest_filled_state_shares": {"Si": 0.0, "O": 0.93, "Hf": 0.01, "P": 0.0, "Ac": 0.06}, "lowest_empty_state_shares": {"Si": 0.0, "O": 0.4, "Hf": 0.6, "P": 0.0, "Ac": 0.0}, "threshold_shift_V": -1.328, "largest_force_left_eV_per_angstrom": 0.067, "dopants": {"Ac": {"effective_coordination_number": 4.64, "oxygen_bond_angstrom": 2.454, "share_of_its_oxygens_on_Si": 0.17, "share_of_its_oxygens_on_Hf": 0.5}, "P": {"effective_coordination_number": 3.91, "oxygen_bond_angstrom": 1.535, "share_of_its_oxygens_on_Si": 0.13, "share_of_its_oxygens_on_Hf": 0.53}}, "Si_O_Si_bridges": 46, "oxygens_on_one_Si": 4, "O_O_bonds": 0}, "structure_from_the_learned_potentials": {"cell_angstrom": [10.5, 10.5, 30.0], "elements": "Si O O O O Si Si O O O Si O Si O O Si Si O Si Si O O O O O O O Si O O Si O O O O O O O Si O Si Si O O Si O Si O O O O Si O O O O Si O O O Si O O Si O O Si O O Si Si Si O Hf Hf O O O O O O O O Hf O Hf O O O O O Hf O Hf O Hf O O O O O Hf Hf O O Hf Hf O O O O O Hf Hf O O O O Hf Hf O O O O Hf Hf O O O O Hf Hf O O Hf Hf O Hf Hf O O O Hf O O P O O O O O P O Ac P O O Ac O O O O O Ac O P O Ac", "tags": "000001011011011100101010101100101100001101100101011011011110000110100100221222121111112221212121122121112212111222111122122112111222222112212211111111111111111111111111", "positions_angstrom": [[2.89, 8.423, 5.77], [7.888, 6.806, 6.118], [8.286, 2.009, 7.097], [9.665, 8.575, 5.622], [4.387, 8.602, 5.195], [10.395, 2.068, 12.858], [6.776, 9.222, 8.652], [4.129, 3.413, 9.745], [3.262, 4.206, 13.685], [8.072, 8.752, 7.788], [0.043, 8.505, 11.098], [0.885, 5.309, 12.968], [1.938, 3.24, 6.837], [7.334, 10.481, 9.588], [8.872, 6.023, 12.903], [9.332, 6.108, 9.772], [1.843, 8.073, 8.311], [3.144, 2.26, 6.358], [8.086, 7.21, 12.029], [1.388, 6.0, 6.312], [6.109, 2.09, 10.498], [4.971, 0.527, 5.605], [1.306, 8.09, 12.062], [1.742, 9.541, 5.413], [9.955, 4.915, 10.697], [8.966, 5.626, 8.307], [10.335, 7.392, 9.909], [9.95, 4.902, 12.317], [0.643, 9.047, 7.77], [0.4, 2.81, 6.533], [0.503, 0.979, 10.036], [2.182, 4.626, 6.074], [4.062, 8.316, 11.766], [9.588, 3.489, 12.971], [7.006, 9.18, 5.36], [5.868, 2.868, 6.049], [1.496, 6.551, 7.844], [10.315, 5.756, 6.014], [2.697, 7.596, 11.33], [6.015, 8.312, 9.791], [8.16, 8.385, 6.194], [6.72, 0.69, 10.918], [7.67, 1.155, 12.18], [10.125, 0.452, 6.142], [8.85, 5.644, 6.683], [2.062, 1.476, 9.986], [0.329, 9.528, 6.232], [2.425, 8.048, 9.802], [4.987, 1.571, 8.109], [10.271, 1.719, 11.277], [2.98, 6.057, 11.663], [9.874, 1.693, 7.114], [0.342, 9.916, 10.415], [5.709, 10.169, 11.635], [2.157, 7.042, 5.335], [6.584, 7.714, 12.306], [5.584, 8.572, 11.346], [2.064, 3.723, 11.244], [7.985, 6.557, 10.544], [5.635, 9.435, 7.525], [4.702, 1.822, 6.516], [6.578, 3.609, 8.411], [3.113, 8.473, 7.387], [2.394, 4.769, 12.472], [7.715, 9.833, 13.844], [1.97, 3.516, 8.422], [2.552, 3.046, 9.858], [10.328, 1.296, 8.599], [8.047, 4.34, 6.219], [5.454, 2.711, 9.172], [7.188, 3.207, 6.941], [5.518, 9.542, 5.912], [3.496, 2.187, 22.978], [10.495, 0.716, 24.371], [6.972, 1.142, 16.906], [6.991, 2.186, 22.982], [5.24, 4.674, 24.747], [5.246, 7.115, 24.798], [5.35, 6.205, 20.779], [5.247, 9.923, 24.744], [10.352, 3.617, 19.113], [7.152, 8.655, 19.17], [7.206, 9.703, 16.267], [3.235, 10.292, 20.785], [7.098, 3.54, 19.233], [1.606, 7.596, 19.379], [10.492, 4.714, 22.79], [10.49, 7.438, 22.985], [0.0, 9.966, 22.786], [1.474, 5.807, 15.982], [1.748, 9.921, 24.741], [8.88, 7.478, 19.408], [3.493, 4.715, 22.792], [5.375, 7.588, 19.215], [10.493, 2.189, 22.984], [7.057, 4.877, 20.733], [8.446, 6.993, 17.309], [3.493, 7.436, 22.988], [8.741, 4.674, 24.746], [8.72, 8.81, 21.127], [6.998, 7.434, 22.979], [3.52, 5.096, 20.673], [10.444, 10.266, 20.634], [8.78, 6.089, 20.848], [1.747, 1.862, 24.794], [3.496, 0.716, 24.369], [5.298, 2.642, 19.126], [8.739, 7.118, 24.805], [10.396, 8.79, 19.199], [8.662, 0.845, 20.868], [8.767, 3.568, 21.163], [3.499, 9.96, 22.787], [6.994, 5.968, 24.374], [8.742, 3.304, 23.273], [5.262, 3.608, 21.105], [1.618, 0.869, 20.993], [1.77, 6.162, 20.857], [10.349, 0.965, 19.024], [6.992, 0.718, 24.373], [8.743, 8.554, 23.27], [5.152, 9.094, 20.859], [1.741, 4.67, 24.746], [8.747, 9.927, 24.738], [3.792, 4.052, 18.905], [8.821, 2.296, 19.346], [1.743, 8.552, 23.27], [1.757, 8.761, 21.111], [8.541, 2.065, 17.331], [4.071, 1.284, 19.832], [5.241, 1.867, 24.8], [5.242, 3.306, 23.272], [5.246, 8.552, 23.271], [1.737, 7.113, 24.8], [6.994, 9.964, 22.789], [10.489, 5.966, 24.376], [7.104, 10.057, 20.608], [1.842, 3.682, 21.028], [1.744, 3.304, 23.27], [3.49, 5.966, 24.377], [3.493, 6.702, 19.077], [8.741, 1.867, 24.8], [6.994, 4.712, 22.791], [0.085, 4.888, 20.643], [0.096, 6.3, 19.005], [2.957, 0.022, 16.528], [8.049, 8.981, 15.211], [7.05, 6.078, 18.949], [5.326, 2.233, 17.121], [2.25, 8.117, 17.208], [2.527, 3.125, 16.521], [1.32, 1.927, 13.498], [7.918, 0.86, 13.677], [9.176, 8.445, 11.99], [10.092, 6.661, 15.372], [7.135, 6.127, 17.332], [4.529, 9.047, 17.904], [6.76, 0.923, 19.039], [3.471, 5.328, 16.61], [2.425, 9.787, 18.903], [7.261, 4.884, 16.541], [9.541, 9.074, 15.474], [7.052, 1.577, 14.675], [9.423, 1.12, 13.826], [1.81, 2.244, 18.724], [5.776, 6.855, 17.166], [3.08, 9.381, 17.518], [7.66, 7.592, 14.816], [3.21, 1.94, 14.818]]}, "structure_after_r2SCAN": {"cell_angstrom": [10.5, 10.5, 30.0], "elements": "Si O O O O Si Si O O O Si O Si O O Si Si O Si Si O O O O O O O Si O O Si O O O O O O O Si O Si Si O O Si O Si O O O O Si O O O O Si O O O Si O O Si O O Si O O Si Si Si O Hf Hf O O O O O O O O Hf O Hf O O O O O Hf O Hf O Hf O O O O O Hf Hf O O Hf Hf O O O O O Hf Hf O O O O Hf Hf O O O O Hf Hf O O O O Hf Hf O O Hf Hf O Hf Hf O O O Hf O O P O O O O O P O Ac P O O Ac O O O O O Ac O P O Ac", "tags": "000001011011011100101010101100101100001101100101011011011110000110100100221222121111112221212121122121112212111222111122122112111222222112212211111111111111111111111111", "positions_angstrom": [[2.89, 8.423, 5.77], [7.888, 6.806, 6.118], [8.286, 2.009, 7.097], [9.665, 8.575, 5.622], [4.387, 8.602, 5.195], [10.508, 2.085, 12.853], [6.776, 9.222, 8.652], [4.135, 3.411, 9.737], [3.297, 4.44, 13.615], [8.072, 8.752, 7.788], [0.009, 8.512, 11.089], [0.882, 5.386, 12.875], [1.938, 3.24, 6.837], [7.342, 10.497, 9.531], [8.819, 5.951, 12.846], [9.325, 6.107, 9.775], [1.843, 8.073, 8.311], [3.144, 2.26, 6.358], [8.043, 7.174, 12.032], [1.388, 6.0, 6.312], [6.107, 2.077, 10.5], [4.971, 0.527, 5.605], [1.302, 8.17, 12.028], [1.742, 9.541, 5.413], [9.93, 4.876, 10.657], [8.966, 5.626, 8.307], [10.357, 7.373, 9.904], [9.958, 4.896, 12.275], [0.643, 9.047, 7.77], [0.4, 2.81, 6.533], [0.507, 0.988, 10.041], [2.182, 4.626, 6.074], [4.036, 8.416, 11.764], [9.678, 3.5, 13.003], [7.006, 9.18, 5.36], [5.868, 2.868, 6.049], [1.496, 6.551, 7.844], [10.315, 5.756, 6.014], [2.681, 7.687, 11.303], [5.99, 8.331, 9.773], [8.16, 8.385, 6.194], [6.777, 0.689, 10.884], [7.821, 1.132, 12.052], [10.125, 0.452, 6.142], [8.85, 5.644, 6.683], [2.079, 1.471, 9.973], [0.329, 9.528, 6.232], [2.438, 8.143, 9.776], [4.987, 1.571, 8.109], [10.319, 1.777, 11.261], [2.962, 6.135, 11.528], [9.874, 1.693, 7.114], [0.275, 9.931, 10.396], [5.787, 10.17, 11.628], [2.157, 7.042, 5.335], [6.517, 7.647, 12.248], [5.572, 8.584, 11.333], [2.073, 3.774, 11.203], [7.968, 6.554, 10.516], [5.635, 9.435, 7.525], [4.702, 1.822, 6.516], [6.578, 3.609, 8.411], [3.113, 8.473, 7.387], [2.392, 4.872, 12.387], [7.872, 9.791, 13.675], [1.97, 3.516, 8.422], [2.556, 3.044, 9.855], [10.328, 1.296, 8.599], [8.047, 4.34, 6.219], [5.459, 2.708, 9.177], [7.188, 3.207, 6.941], [5.518, 9.542, 5.912], [3.42, 2.389, 22.678], [10.42, 0.919, 24.072], [6.971, 1.127, 16.697], [6.916, 2.388, 22.683], [5.165, 4.876, 24.448], [5.171, 7.317, 24.499], [5.268, 6.372, 20.591], [5.172, 10.126, 24.445], [10.222, 3.842, 18.793], [7.055, 8.851, 18.961], [7.525, 9.74, 16.083], [3.169, 10.456, 20.46], [7.016, 3.729, 18.913], [1.513, 7.762, 19.0], [10.417, 4.917, 22.491], [10.414, 7.64, 22.686], [-0.075, 10.168, 22.487], [1.241, 5.829, 16.319], [1.673, 10.123, 24.442], [8.793, 7.705, 19.188], [3.417, 4.917, 22.493], [5.285, 7.769, 19.046], [10.418, 2.391, 22.685], [6.959, 5.032, 20.448], [8.259, 7.311, 17.139], [3.418, 7.638, 22.689], [8.666, 4.876, 24.447], [8.666, 9.026, 20.859], [6.922, 7.636, 22.68], [3.435, 5.282, 20.371], [10.389, 10.469, 20.338], [8.667, 6.279, 20.592], [1.672, 2.064, 24.495], [3.421, 0.918, 24.07], [5.234, 2.812, 18.77], [8.664, 7.321, 24.506], [10.32, 8.992, 18.916], [8.601, 1.048, 20.606], [8.679, 3.752, 20.867], [3.424, 10.163, 22.488], [6.918, 6.17, 24.075], [8.666, 3.506, 22.974], [5.201, 3.757, 20.805], [1.573, 1.05, 20.678], [1.659, 6.348, 20.502], [10.262, 1.166, 18.741], [6.917, 0.921, 24.074], [8.668, 8.756, 22.971], [5.079, 9.266, 20.64], [1.666, 4.873, 24.447], [8.672, 10.129, 24.439], [3.784, 4.254, 18.6], [8.74, 2.483, 19.061], [1.668, 8.754, 22.971], [1.701, 8.941, 20.774], [8.438, 2.216, 17.031], [4.019, 1.452, 19.505], [5.166, 2.069, 24.501], [5.167, 3.508, 22.973], [5.171, 8.754, 22.972], [1.662, 7.315, 24.501], [6.919, 10.166, 22.49], [10.413, 6.169, 24.077], [7.04, 10.268, 20.36], [1.758, 3.883, 20.726], [1.669, 3.506, 22.971], [3.415, 6.168, 24.078], [3.446, 6.901, 18.878], [8.666, 2.069, 24.5], [6.919, 4.914, 22.492], [-0.024, 5.095, 20.336], [-0.07, 6.511, 18.727], [3.073, 0.088, 16.173], [8.194, 8.862, 15.011], [6.897, 6.267, 18.715], [5.344, 2.284, 16.782], [2.394, 8.22, 16.92], [2.61, 3.215, 16.279], [1.461, 1.955, 13.402], [8.027, 0.814, 13.557], [9.127, 8.406, 11.926], [9.729, 6.11, 15.507], [7.008, 6.374, 17.123], [4.567, 9.297, 17.748], [6.718, 1.097, 18.795], [3.39, 5.518, 16.257], [2.358, 9.965, 18.548], [7.339, 5.154, 16.342], [9.679, 8.681, 15.157], [7.066, 1.521, 14.471], [9.514, 1.123, 13.786], [1.742, 2.472, 18.444], [5.634, 7.013, 16.905], [3.134, 9.526, 17.24], [7.535, 7.573, 14.613], [3.486, 2.02, 14.672]]}, "run_times": ["melt and quench of 2 cells with the learned potential PET-MAD, 64 runs (168 atoms): 2,144 to 7,727 s each on 4 vCPUs (AMD EPYC, Intel Xeon).", "r²SCAN relaxation, 127 runs (168 atoms): 392 to 2,006 s each on 16 vCPUs (AMD EPYC, Intel Xeon).", "HSE06 single point, 4 runs (168 atoms): 931 to 1,715 s each on 16 vCPUs (AMD EPYC, Intel Xeon)."]}